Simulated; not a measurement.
{"formula": "Ba8Pt5", "space_group": "Amm2", "property": "surface energy and work function", "of": {"face": "(0 1 1)", "terminations": ["Ba, with Ba at 0.52 Å and Pt at 1.19 Å beneath it as cut", "BaPt, with Pt at 1.16 Å beneath it as cut"]}, "method": {"name": "r²SCAN on a slab", "program": "dft", "known_error": "In our r²SCAN tests, work functions were 0.2 eV too low on average and up to 0.7 (37 faces of 16 crystals), and five elements' mean surface energies within 21% of measurement; compounds' are untested."}, "notes": ["The surface stress is rough: in our test on one face of a metal, it went from 0.8 to 1.9 N/m with the mesh and the thickness.", "The cut breaks 12.6 Ba–Pt (3.21 to 3.76 Å) and 10.8 Ba–Ba (3.69 to 4.04 Å) bonds per nm², for the two new faces together.", "The slab's two sides differ, so its energy and stress are their means, and any pair of numbers is in the order of the terminations.", "The slab is bare and stoichiometric. A learned potential (PET-OMat) chose its cut and starting positions, from which r²SCAN relaxed it, with its middle held. A reconstruction may have been missed, and no other thickness was tried.", "The values leave out spin–orbit coupling."], "caution": "Some of these results are doubtful; see the notes after them.", "structure": {"cell": {"a": 4.497, "b": 23.111, "c": 8.771}, "sites": [["Ba", "2a", 0, 0, 0], ["Ba", "2b", 0.5, 0, 0.3779], ["Ba", "4d", 0, 0.1037, 0.6459], ["Ba", "4d", 0, 0.2269, 0.3784], ["Ba", "4e", 0.5, 0.1484, 0.0665], ["Pt", "2b", 0.5, 0, 0.7433], ["Pt", "4d", 0, 0.0936, 0.2654], ["Pt", "4e", 0.5, 0.2141, 0.674]], "relaxed_in": "r²SCAN", "starting_structure": "a calculated one from the Open Quantum Materials Database", "slab": {"atoms": 26, "thickness_A": 16.4, "surface_cell": {"a": 4.5, "b": 12.36, "gamma": 90.0}}}, "values": {"mean_surface_energy_J_per_m2": 0.38, "work_function_eV": [2.42, 2.08], "mean_tensile_surface_stress_averaged_over_directions_N_per_m": 0.4, "outer_atoms_move_out_from_slab_middle_A": [{"Ba": -0.07}, {"Ba": 0.2, "Pt": -0.99}]}, "ground_state": {"method": "r²SCAN", "program": "dft", "energy_above_hull_meV_per_atom": 47, "magnetic_order": "none"}, "notes_on_the_results": {"notes": ["Relaxing forms new Pt–Pt bonds of 3.01 Å.", "It moves Pt atoms by up to 1.9 Å, so the values are of a face that has rearranged, and may no longer end as it was cut.", "The atoms of so soft a crystal can stay where the learned potential left them, with forces under the limit, so the outer atoms' moves are unsure."]}, "run_times": {"this_property": ["The learned potential PET-OMat, first guess at the structure, which DFT may not use (13 atoms): 8 s on 4 vCPUs (AMD EPYC).", "The learned potential PET-OMat, screening and relaxations of candidate slabs, 3 runs (at most 112 atoms): from 43 s (1 face) to 6.4 min (14 faces) on 16 vCPUs, summing to 8.2 min.", "r²SCAN relaxation in a fixed cell, 4 runs (cell with vacuum, 5 steps): from 42 s (13 atoms, 45 k-points) to 10 min (52 atoms, 18 k-points) on 16 vCPUs (Intel Xeon), summing to 15 min.", "r²SCAN single point, 8 runs: from 47 s (13 atoms, 624 k-points) to 6.0 min (52 atoms, 26 k-points, cell with vacuum) on 16 vCPUs (Intel Xeon), summing to 18 min.", "Together these used 11 vCPU-hours.", "These runs were for 4 cuts of its faces together."]}}